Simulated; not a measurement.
{"formula": "Ba3Pd2Sn3", "space_group": "Cmcm", "property": "plasma frequency and Fermi velocity", "method": {"name": "r²SCAN", "program": "The DFT code and BoltzTraP2 26.3.1", "known_error": "In our tests on 28 metals, its plasma frequencies missed the measured ones by 13% in the median and were mostly too high, most of all in the magnets Fe and FeSn, at 1.7 and 2.6 times the measured."}, "notes": ["BoltzTraP2 interpolated the bands from 574 irreducible k-points. The sums over the Fermi surface are at 300 K, without spin–orbit coupling. The plasma frequency is Drude's, unscreened. All electrons are taken to have one mean free path λ, which isn't calculated. Correlations that make electrons heavier are left out."], "structure": {"cell": {"a": 4.646, "b": 12.33, "c": 17.473}, "sites": [["Ba", "4c", 0, 0.1722, 0.25], ["Ba", "8f", 0, 0.4652, 0.1068], ["Pd", "8f", 0, 0.2351, 0.6114], ["Sn", "4c", 0, 0.8747, 0.25], ["Sn", "8f", 0, 0.1865, 0.041]], "relaxed_in": "r²SCAN", "starting_structure": "a calculated one from the Alexandria database"}, "values": {"plasma_frequency_eV": 2.42, "rms_fermi_velocity_1e5_m_per_s": 3.95, "resistivity_times_mean_free_path_1e-16_ohm_m2": 34.6, "lowest_plasma_frequency_eV": 1.14, "highest_plasma_frequency_eV": 3.34, "resistivity_times_mean_free_path_along_best_axis_1e-16_ohm_m2": 17.5, "resistivity_times_mean_free_path_along_worst_axis_1e-16_ohm_m2": 154}, "ground_state": {"method": "r²SCAN", "program": "dft", "energy_above_hull_meV_per_atom": 87, "magnetic_order": "none"}, "notes_on_the_results": {"notes": ["The plasma frequency is 3.34 eV along a, 2.26 along c and 1.14 along b, with a root mean square of 2.42. On their own k-mesh, these sums have 0.45 states per eV and atom at the Fermi level.", "The resistivity times λ is 17.5 × 10⁻¹⁶ Ω m² along a, 43.3 along c and 154 along b, with a harmonic mean of 34.6."]}, "run_times": {"this_property": ["r²SCAN single point with band energies, 7 runs (16 atoms, 120 k-points): from 28 s (bands at 96 k-points) to 90 s (bands at 320 k-points) on 16 vCPUs, summing to 6.8 min.", "BoltzTraP2, band interpolation and Boltzmann transport, 4 runs (16 atoms, 10 bands): from 3 s (42 irreducible k-points) to 5 s (574 irreducible k-points) on 4 vCPUs (AMD EPYC), summing to 15 s.", "Together these used 1.8 vCPU-hours."]}}